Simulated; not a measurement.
{"formula": "Ca3Cd3CoO8", "space_group": "R-3m", "property": "altermagnetism and spin splitting", "method": {"name": "r²SCAN+U (U = 2.3 eV on Co)", "program": "dft", "known_error": "Its classing of a given order agreed with a second analysis for all 137 antiferromagnets in our tests, so it is as sure as the calculated order and structure."}, "notes": ["These values belong to the calculated collinear order, which may well not be the real one, and another order would have others.", "The remaining notes are on the crystal's structure and ground state.", "In our tests on oxides, the gap in r²SCAN with a U missed measured ones by 0.5 eV on average, and was about as often too wide as too narrow.", "r²SCAN+U can choose the wrong magnetic order, or give one to a crystal that really has none."], "values": {"is_altermagnet": false, "largest_spin_moment_within_a_sphere_μB": 1.17}, "structure": {"cell": {"a": 6.603, "c": 15.938}, "sites": [["Ca", "9d", 0.5, 0, 0.5], ["Cd", "9e", 0.5, 0, 0], ["Co", "3a", 0, 0, 0], ["O", "6c", 0, 0, 0.2492], ["O", "18h", 0.1394, 0.8606, 0.0694]], "relaxed_in": "r²SCAN+U (U = 2.3 eV on Co)", "starting_structure": "a calculated one from the Alexandria database"}, "ground_state": {"method": "r²SCAN+U", "program": "dft", "energy_above_hull_meV_per_atom": 55, "magnetic_order": "antiferromagnetic"}, "notes_on_the_results": {"notes": ["In the calculated order, spins are opposed in 2/3 of the Co–Co pairs at 6.54 Å and in 2/3 at 6.60 Å. The real crystal's pattern can be another.", "It isn't an altermagnet, since a translation takes one spin's atoms to the other's, which makes the two spins' bands the same at every k-point. None of the orders that were searched is one."]}}